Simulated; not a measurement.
{"formula": "NaLi2Cl3", "space_group": "I4/mmm", "property": "spin–orbit splittings at the band edges", "method": {"name": "r²SCAN with spin–orbit coupling", "program": "dft", "known_error": "In our tests on 11 semiconductors with no atom heavier than tellurium, r²SCAN's split-off energies were typically 5% under the measured ones (in Carrier and Wei, arXiv:cond-mat/0403409), while its gaps are usually too narrow, and its spin splittings have had only one test against measurement (Sakano et al., arXiv:1205.3005)."}, "notes": ["The bands, and so the gap, were made self-consistent with spin–orbit coupling, with no atom moved.", "The crystal has an inversion, which with time reversal keeps every level twofold, so no band's spins are split.", "The remaining notes are on the crystal's structure and ground state.", "The gap of a halide in r²SCAN is typically 25 to 35% too narrow, by our tests."], "values": {"r²SCAN_gap_without_the_coupling_eV": 6.62, "r²SCAN_gap_with_the_coupling_eV": 6.58, "valence_top_at": "Γ", "conduction_bottom_at": "Γ", "valence_split_off_energy_eV": 0.13, "valence_spin_splitting_meV": 0, "valence_spin_splitting_coefficient_α_eV_Å": 0, "conduction_spin_splitting_meV": 0, "conduction_spin_splitting_coefficient_α_eV_Å": 0}, "structure": {"cell": {"a": 3.774, "c": 15.794}, "sites": [["Na", "2a", 0, 0, 0], ["Li", "4e", 0, 0, 0.3293], ["Cl", "2b", 0, 0, 0.5], ["Cl", "4e", 0, 0, 0.1725]], "relaxed_in": "r²SCAN", "starting_structure": "a calculated one from the Alexandria database"}, "ground_state": {"method": "r²SCAN", "program": "dft", "energy_above_hull_meV_per_atom": 26, "magnetic_order": "none"}, "notes_on_the_results": {"notes": ["Without the coupling, the valence edge at Γ has three levels within 71 meV. With it, the second pair of levels there lies 38 meV lower than the first, and the third 161 meV lower. That fits one threefold level which the crystal field has split, with a split-off energy of 128 meV, though the levels' orbitals weren't examined.", "Without the coupling, the conduction edge isn't a threefold level that lies clear of the other bands, so it gets no split-off energy."]}, "run_times": {"this_property": ["r²SCAN+SOC single point with band energies (6 atoms, 72 k-points, with a search for the band edges over many further k-points): 6 s on 16 vCPUs (Intel Xeon)."]}}